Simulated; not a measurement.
{"formula": "C5H6ClN3O", "space_group": "P2_1/c", "property": "spin–orbit splittings at the band edges", "method": {"name": "r²SCAN with spin–orbit coupling", "program": "dft", "known_error": "In our tests on 11 semiconductors with no atom heavier than tellurium, r²SCAN's split-off energies were typically 5% under the measured ones (in Carrier and Wei, arXiv:cond-mat/0403409), while its gaps are usually too narrow, and its spin splittings have had only one test against measurement (Sakano et al., arXiv:1205.3005)."}, "notes": ["The bands, and so the gap, were made self-consistent with spin–orbit coupling, with no atom moved.", "The crystal has an inversion, which with time reversal keeps every level twofold, so no band's spins are split.", "Coordinates of k are in the reciprocal axes of the conventional cell.", "The remaining notes are on the crystal's structure and ground state.", "In a crystal of molecules, the gap in r²SCAN+rVV10 was typically 35 to 45% narrower than by G₀W₀ in our tests."], "structure": {"cell": {"a": 3.671, "b": 16.395, "c": 10.658, "beta": 95.04}, "sites": [["C", "4e", 0.0416, 0.1092, 0.2392], ["C", "4e", 0.1588, 0.1863, 0.2741], ["C", "4e", 0.1772, 0.1258, 0.0382], ["C", "4e", 0.2945, 0.2303, 0.1754], ["C", "4e", 0.4331, 0.6486, 0.8954], ["H", "4e", 0.1071, 0.0368, 0.9042], ["H", "4e", 0.158, 0.2113, 0.3679], ["H", "4e", 0.2536, 0.6861, 0.9473], ["H", "4e", 0.2941, 0.1299, 0.8564], ["H", "4e", 0.2853, 0.5982, 0.8483], ["H", "4e", 0.3441, 0.1255, 0.5398], ["O", "4e", 0.4237, 0.1949, 0.7037], ["N", "4e", 0.0461, 0.0769, 0.1262], ["N", "4e", 0.1823, 0.0959, 0.9221], ["N", "4e", 0.3021, 0.2026, 0.0596], ["Cl", "4e", 0.1235, 0.5454, 0.1473]], "relaxed_in": "r²SCAN+rVV10", "starting_structure": "a measured one from the Crystallography Open Database"}, "values": {"r²SCAN_gap_without_the_coupling_eV": 3.62, "r²SCAN_gap_with_the_coupling_eV": 3.62, "valence_top_at": "Γ", "conduction_bottom_at": "zone-boundary point k = (0, 0.5, 0.5)", "valence_spin_splitting_meV": 0, "valence_spin_splitting_coefficient_α_eV_Å": 0, "conduction_spin_splitting_meV": 0, "conduction_spin_splitting_coefficient_α_eV_Å": 0}, "ground_state": {"method": "r²SCAN+rVV10", "program": "dft", "energy_above_hull_meV_per_atom": 252, "magnetic_order": "none"}, "notes_on_the_results": {"notes": ["Without the coupling, neither edge is a threefold level that lies clear of the other bands, so no split-off energy is given."]}, "run_times": {"this_property": ["r²SCAN single point, 2 runs (64 atoms): 13 s (16 k-points) and 69 s (72 k-points) on 16 vCPUs (Intel Xeon).", "r²SCAN single point with band energies, 2 runs (64 atoms, 16 k-points): 26 s (bands at 47 k-points) and 39 s (bands at 12 k-points) on 16 vCPUs (Intel Xeon).", "r²SCAN+SOC single point with band energies (64 atoms, 16 k-points, with a search for the band edges over many further k-points): 36 s on 16 vCPUs (Intel Xeon).", "Together these used 49 vCPU-minutes."]}}